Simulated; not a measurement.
{"formula": "Sr3Sc2Ge3O12", "space_group": "Ia-3d", "property": "electric field gradients and quadrupole couplings", "method": {"name": "r²SCAN", "program": "dft", "known_error": "In our tests on 74 crystals, 83 quadrupole couplings of various elements lay typically 10% from the measured ones, and within 25% four times in five, though small ones can be far off."}, "notes": ["The gradients are for atoms at rest. Vzz is the tensor's principal value of largest size. A coupling is the size of eQVzz/h, for the isotope's tabulated quadrupole moment Q (Stone, IAEA, INDC(NDS)-0833, 2021).", "The remaining notes are on the crystal's structure and ground state.", "The gap in r²SCAN is typically 20 to 30% too narrow, by our tests."], "structure": {"cell": {"a": 12.809}, "sites": [["Sr", "24c", 0.125, 0, 0.25], ["Sc", "16a", 0, 0, 0], ["Ge", "24d", 0.375, 0, 0.25], ["O", "96h", 0.0385, 0.0483, 0.6534]], "relaxed_in": "r²SCAN", "starting_structure": "a calculated one from the Materials Project"}, "values": {"sites": {"Sr": {"Vzz_1e21_V_per_m2": -7.37, "asymmetry": 0.5, "isotope": "87Sr", "quadrupole_coupling_size_MHz": 54.4, "highest_NQR_line_MHz": 8.88}, "Sc": {"Vzz_1e21_V_per_m2": 2.44, "asymmetry": 0.0, "Vzz_axis": "along ⟨111⟩", "isotope": "45Sc", "quadrupole_coupling_size_MHz": 13.0, "highest_NQR_line_MHz": 2.78}, "Ge": {"Vzz_1e21_V_per_m2": -3.57, "asymmetry": 0.0, "isotope": "73Ge", "quadrupole_coupling_size_MHz": 16.9, "highest_NQR_line_MHz": 2.82}, "O": {"Vzz_1e21_V_per_m2": 9.79, "asymmetry": 0.16, "isotope": "17O", "quadrupole_coupling_size_MHz": 6.06, "highest_NQR_line_MHz": 1.81}}}, "ground_state": {"method": "r²SCAN", "program": "dft", "energy_above_hull_meV_per_atom": 0, "magnetic_order": "none"}, "notes_on_the_results": {"notes": ["Among the atoms of Sc, Vzz lies along 4 different directions."]}, "run_times": {"this_property": ["r²SCAN single point with electric field gradients (80 atoms, 32 k-points): 18 s on 16 vCPUs (AMD EPYC)."]}}